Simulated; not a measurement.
{"formula": "C15H15NSe2", "space_group": "P-1", "property": "point defect", "of": {"defect": "H vacancy", "site": ["H", "2i", 0.05, 0.4705, 0.3788]}, "method": {"name": "r²SCAN+rVV10 supercell at one k-point, searched from several starting structures in PBEsol, corrected for its size, and set against HSE06's band edges", "program": "VASP 6.6.1, with our DFT code for the band edges and the permittivity, and pydefect 0.10.1 for the correction"}, "notes": ["Charges from +3 to −1 were calculated, in a supercell of 132 atoms whose images lie 10.2 Å apart. There, at one mean-value k-point, away from Γ, VASP relaxed ten defect structures with PBEsol, and then, with r²SCAN+rVV10, the best at each charge that the defect held. A relaxation stops, often at its first step in the second functional, once it is predicted to gain under 4 meV more in the first or 8 meV in the second, and that gain is counted. One that runs out of steps may have up to 50 meV left. The size correction (after Kumagai and Oba) uses a static permittivity of 2.8 to 3.9 by axis. Of the 15 sites that H has, only three were calculated.", "The remaining notes are on the crystal's structure and ground state.", "In a crystal of molecules, the gap in r²SCAN+rVV10 was typically 35 to 45% narrower than by G₀W₀ in our tests."], "caution": "Some of these results are doubtful; see the notes after them.", "values": {"host_band_gap_eV": 3.8, "stable_charges": [1, 0, -1], "transition_levels": [{"charges": "+1/0", "above_valence_band_eV": 0.45, "below_conduction_band_eV": 3.35}, {"charges": "0/-1", "above_valence_band_eV": 2.92, "below_conduction_band_eV": 0.88}], "formation_energy_with_fermi_level_at_valence_band_top_eV": {"+1": 1.02, "0": 1.47, "-1": 4.39}, "formation_energy_with_fermi_level_in_mid_gap_eV": 1.47, "growth_for_these_energies": {"chemical_potentials_from_elements_at_0_K_eV": {"H": -0.32}, "in_equilibrium_with": ["the phases into which the crystal would decompose, in its place", "elemental C", "solid CH₄ from the Materials Project", "solid NH₃ from the Materials Project"]}, "unpaired_electrons": {"+1": 0, "0": 1, "-1": 0}, "capture_of_a_carrier": {"charge_before": -1, "captures": "hole", "zero_phonon_line_eV": 2.92, "relaxation_energy_eV": 0.29, "mean_phonon_energy_meV": 71, "huang_rhys_factor": null, "classical_barrier_to_nonradiative_capture_eV": 5.97, "emission_peak_if_radiative_eV": 2.63, "emission_width_at_300_K_eV": 0.36}}, "structure": {"cell": {"a": 8.255, "b": 8.909, "c": 9.431, "alpha": 100.81, "beta": 90.06, "gamma": 107.46}, "sites": [["C", "2i", 0.0309, 0.3075, 0.1074], ["C", "2i", 0.037, 0.25, 0.683], ["C", "2i", 0.1251, 0.7986, 0.4089], ["C", "2i", 0.1217, 0.14, 0.6998], ["C", "2i", 0.16, 0.2612, 0.1856], ["C", "2i", 0.1851, 0.4888, 0.3989], ["C", "2i", 0.2065, 0.1264, 0.1227], ["C", "2i", 0.2355, 0.349, 0.3225], ["C", "2i", 0.2478, 0.4597, 0.8199], ["C", "2i", 0.2799, 0.1973, 0.7749], ["C", "2i", 0.3037, 0.6325, 0.8963], ["C", "2i", 0.3242, 0.0767, 0.1917], ["C", "2i", 0.3453, 0.3595, 0.835], ["C", "2i", 0.3536, 0.2973, 0.3908], ["C", "2i", 0.398, 0.1625, 0.327], ["H", "2i", 0.0192, 0.2553, -0.0078], ["H", "2i", 0.05, 0.4705, 0.3788], ["H", "2i", 0.0568, 0.4372, 0.125], ["H", "2i", 0.0652, 0.0135, 0.6542], ["H", "2i", 0.1007, 0.7665, 0.5151], ["H", "2i", 0.1502, 0.0595, 0.0168], ["H", "2i", 0.1884, 0.9273, 0.4253], ["H", "2i", 0.2186, 0.5144, 0.5146], ["H", "2i", 0.2734, 0.6415, 1.0102], ["H", "2i", 0.3509, 0.1156, 0.7876], ["H", "2i", 0.3574, 0.9716, 0.1389], ["H", "2i", 0.4093, 0.3623, 0.4975], ["H", "2i", 0.4408, 0.6867, 0.8935], ["H", "2i", 0.469, 0.4074, 0.8931], ["H", "2i", 0.4893, 0.1259, 0.3842], ["N", "2i", 0.0992, 0.4052, 0.7436], ["Se", "2i", 0.1986, 0.7715, 0.8175], ["Se", "2i", 0.2927, 0.6931, 0.331]], "relaxed_in": "r²SCAN+rVV10", "starting_structure": "a measured one from the Crystallography Open Database"}, "ground_state": {"method": "r²SCAN+rVV10", "program": "our DFT code", "energy_above_hull_meV_per_atom": 176, "magnetic_order": "none"}, "notes_on_the_results": {"notes": ["Aligned by the mean electrostatic potential, HSE06's valence-band top lies 0.46 eV below r²SCAN+rVV10's, and its conduction-band bottom 0.43 eV above r²SCAN+rVV10's, whose gap is 2.92 eV with the supercell's settings. Unless it is said below, a deep level stays put while those edges move, so its depth changes by that edge's shift.", "At a charge of +1, its nearest C (at first 1.09 Å away) moves about 0.25 Å outwards. At a charge of 0, with one unpaired electron and 43% of the atoms' spin on one C, its nearest C (at first 1.09 Å away) moves about 0.35 Å outwards. At a charge of −1, its nearest C (at first 1.09 Å away) moves about 0.65 Å outwards.", "By these energies the crystal can't form from H₂ and N₂ at 1000 K and 1 bar (−0.71 eV for H and −1.03 eV for N), so, of the growths that its competing phases allow, the one that needs the least of those gases is taken, whether or not it is the best. These energies put the crystal 176 meV per atom above its competing phases of other formulas, so it is taken as level with them, which narrows the chemical potentials' range or fixes them.", "At a charge of −1 the defect can capture a hole from the valence-band top, which frees 2.92 eV. The atoms then move, by 3.0 amu^½ Å in mass-weighted distance, and give 0.29 eV to phonons, so the emission peaks at 2.63 eV. Of that relaxation, 0.03 eV is the correction for the cell's size, mostly for the ions' polarisation beyond it. The motion and its forces are only those within the cell. By the forces that set off that motion, the phonons' mean energy is 71 meV, and so the Huang–Rhys factor is 4.1. That makes the band 0.34 eV wide at half its height in the cold, and 0.36 eV at 300 K. The two states' parabolas cross 6.0 eV up, which is the classical barrier to capture without light. Any error in HSE06's gap passes into these energies. Stiff modes rule the phonons' mean energy, and far softer ones the atoms' motion, so that Huang–Rhys factor can't be trusted. In our tests in GaN, this method's emission peaks were 0.15 to 0.9 eV too low.", "It didn't settle on every site, so a lower one may have been missed.", "No growth is in equilibrium with so unstable a crystal. Its own atoms' chemical potentials are on average 0.18 eV higher than those that are used, and one element's may be many times that, which would shift the formation energies, but not the levels.", "The level (+1/0) lies inside r²SCAN's own valence band, and would leave the gap if it moved with that edge to HSE06's. HSE06 often makes so wide a gap too narrow, by a few tenths of an eV or, in the widest, by over 2 eV, so levels may lie further from one edge or both than is given, and one just inside the true gap may be missed. The edges' error also passes into the formation energies of charged states, and of those with a shallow or localised carrier."], "on_the_method": {"known_error": "This sort of defect wasn't checked systematically, but donors' levels deeper than 0.1 eV were 0.4 eV from measured ones on average, and anion vacancies' 0.6 eV; formation energies were 0.5 eV off for Schottky and Frenkel pairs, nearly all in halides, and a like calculation of neutral oxygen vacancies was 0.8 eV off."}}, "run_times": {"this_property": ["Our DFT code, r²SCAN single point, 2 runs (66 atoms): 17 s (18 k-points) and 37 s (64 k-points) on 16 vCPUs (Intel Xeon).", "Our DFT code, r²SCAN single point with band energies, 3 runs (66 atoms): from 22 s (18 k-points, bands at 31 k-points) to 30 s (36 k-points, bands at 4 k-points) on 16 vCPUs, summing to 77 s.", "Our DFT code, HSE06 single point with band energies (66 atoms, 18 k-points, bands at 5 k-points): 11 min on 32 vCPUs (Intel Xeon).", "Our DFT code, r²SCAN DFPT Γ-point phonons, permittivity and Born charges with their ground state (66 atoms, 18 k-points, further k-points of its own for the field's response): 5.4 min on 16 vCPUs (Intel Xeon).", "pydefect, finite-size charge corrections, 10 runs: 2 to 3 s each on 4 vCPUs, summing to 22 s.", "Its runs, timed or not, include those on the perfect crystal, and any on an element, but not those behind its hull of competing phases."]}}